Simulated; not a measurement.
{"formula": "Cu5O4(PO4)2", "space_group": "P-1", "property": "magnetic ordering temperature, exchange couplings and magnons", "method": {"name": "r²SCAN fit to collinear orders' energies, with a classical Monte Carlo", "program": "The DFT code and UppASD 6.0.2", "known_error": "Our tests had too few crystals with such spins to give its error."}, "notes": ["These values belong to the calculated collinear order, which may well not be the real one, and another order would have others.", "The couplings are from the energies of collinear orders, with the relaxed crystal held. 25 runs were made, in cells of up to 38 atoms. The k-meshes have 45 to 96 points.", "This fit gave KCuF₃ five times its measured temperature, so with spins on Cu its temperatures may be far too high.", "The model leaves out anisotropy, which can hold a collinear order against a small gain.", "The Curie–Weiss temperature is much rougher than an ordering temperature, and can have the wrong sign where couplings compete.", "A coupling's neighbours are the number of such pairs that an atom of its first site has, on average.", "An element's sites are numbered as they come in the structure.", "The remaining notes are on the crystal's structure and ground state.", "r²SCAN can choose the wrong magnetic order, or give one to a crystal that really has none."], "caution": "Some of these results are doubtful; see the notes after them.", "structure": {"cell": {"a": 4.506, "b": 5.835, "c": 8.141, "alpha": 75.49, "beta": 85.38, "gamma": 85.5}, "sites": [["Cu", "1a", 0, 0, 0], ["Cu", "1b", 0, 0, 0.5], ["Cu", "1c", 0, 0.5, 0], ["Cu", "2i", 0.0576, 0.5439, 0.3286], ["P", "2i", 0.4947, 0.1676, 0.2329], ["O", "2i", 0.1192, 0.2843, 0.8652], ["O", "2i", 0.1569, 0.3174, 0.5198], ["O", "2i", 0.3007, 0.41, 0.1778], ["O", "2i", 0.276, 0.9737, 0.3005], ["O", "2i", 0.2891, 0.7979, 0.6428], ["O", "2i", 0.3436, 0.8476, 0.9374]], "relaxed_in": "r²SCAN", "starting_structure": "a calculated one from the Alexandria database"}, "values": {"neel_temperature_K": null, "mean_field_temperature_K": null, "curie_weiss_temperature_K": -92, "model_keeps_the_order": false, "magnon_bandwidth_meV": null, "mean_spins_with_what_they_induce_μB": {"Cu2": 2.0, "Cu3": 1.0}, "chief_couplings": [{"pair": "Cu2–Cu3", "distance_Å": 4.37, "neighbours": 2, "spins": "opposed", "J_meV": -0.21}, {"pair": "Cu2–Cu3", "distance_Å": 5.57, "neighbours": 2, "spins": "parallel", "J_meV": -0.09}, {"pair": "Cu2–Cu3", "distance_Å": 6.21, "neighbours": 2, "spins": "opposed", "J_meV": -11.9}, {"pair": "Cu2–Cu3", "distance_Å": 6.81, "neighbours": 2, "spins": "parallel", "J_meV": 0.38}, {"pair": "Cu2–Cu2", "distance_Å": 4.51, "neighbours": 2, "spins": "parallel", "J_meV": 1.2}, {"pair": "Cu2–Cu2", "distance_Å": 5.84, "neighbours": 2, "spins": "opposed", "J_meV": -3.8}, {"pair": "Cu2–Cu2", "distance_Å": 7.09, "neighbours": 2, "spins": "opposed", "J_meV": -0.7}, {"pair": "Cu2–Cu2", "distance_Å": 8.14, "neighbours": 2, "spins": "opposed", "J_meV": 0.19}, {"pair": "Cu2–Cu2", "distance_Å": 8.75, "neighbours": 2, "spins": "parallel", "J_meV": -0.25}, {"pair": "Cu3–Cu3", "distance_Å": 5.84, "neighbours": 2, "spins": "opposed", "J_meV": 0.9}, {"pair": "Cu3–Cu3", "distance_Å": 8.14, "neighbours": 2, "spins": "opposed", "J_meV": 0.17}, {"pair": "Cu3–Cu3", "distance_Å": 8.75, "neighbours": 2, "spins": "parallel", "J_meV": -0.31}]}, "ground_state": {"method": "r²SCAN", "program": "dft", "energy_above_hull_meV_per_atom": 92, "magnetic_order": "antiferromagnetic"}, "notes_on_the_results": {"notes": ["They are fitted to E = −Σ J e·e over pairs of unit vectors, so a positive J favours parallel spins. There are 14 couplings, out to 8.7 Å, which take in those of longer bonds. Of the couplings, 2 are too small to tell from none, and taken as none. The fit has no separate term for 5 bonds within that reach, the shortest at 6.35 Å, so their couplings are either missing or taken in by others. The fit misses the energies by 0.06 meV per spin, where those energies span 27 meV per spin.", "All of one atom's couplings add up to: Cu2 +35.2, Cu3 +22.0 meV. In such a sum each counts as positive where it favours this order. In the model, parallel spins lie 27 meV per spin above this order, with the structure held.", "Cooled in UppASD, the model ends in a spiral or canted state, 0.23 meV per spin below this order. That gain is 1.6% of the cooled state's energy. In that state the Cu2–Cu2 pairs at 4.51 Å that are parallel in this order have a mean cosine of +0.57, and the Cu3–Cu3 pairs at 8.75 Å that are parallel in this order have a mean cosine of −0.50.", "In a classical Monte Carlo (UppASD) the cooled state orders at 54 K, against 114 K in mean field. Since that state isn't the collinear order that was calculated, neither of its temperatures is given as a value.", "With the same couplings, quantum spins that all had one S would have mean-field and Curie–Weiss temperatures (S + 1)/S times as large as these classical ones. But the model's moments differ in size, and if the real spins do too, no such factor holds.", "The remaining notes are on the crystal's structure and ground state.", "Without a U, the gap in r²SCAN of a compound with moments on an open d shell can be several times too narrow."]}, "run_times": {"this_property": ["r²SCAN single point, 25 runs (spin-polarised): from 17 s (19 atoms, 96 k-points) to 85 s (38 atoms, 48 k-points) on 16 vCPUs, summing to 18 min.", "UppASD, classical Heisenberg Monte Carlo temperature scan with the model's ground state (4 spins and 32 couplings per cell, supercells of some thousands of spins): 4.5 min on 16 vCPUs (AMD EPYC).", "Together these used 6.0 vCPU-hours."]}}